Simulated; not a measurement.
{"formula": "TaVCo2Sn2", "space_group": "Pm", "property": "electric field gradients and quadrupole couplings", "method": {"name": "r²SCAN", "program": "dft", "known_error": "In our tests on 74 crystals, 83 quadrupole couplings of various elements lay typically 10% from the measured ones, and within 25% four times in five, though small ones can be far off."}, "notes": ["The gradients are for atoms at rest. Vzz is the tensor's principal value of largest size. A coupling is the size of eQVzz/h, for the isotope's tabulated quadrupole moment Q (Stone, IAEA, INDC(NDS)-0833, 2021). A site's number counts its element's sites in the structure's order.", "Spin–orbit coupling is left out, which can move the gradients at and beside Ta and Sn. In our tests it moved some heavy elements' by next to nothing, and Bi's in Bi₂Se₃ by over half.", "The remaining notes are on the crystal's structure and ground state.", "r²SCAN puts the magnetic metals Cr, Fe and Co too low in energy beside many of their compounds, so one that has been made can seem unstable, most of all where that element is among its competing phases.", "In an intermetallic compound, boride, carbide or silicide of a transition metal, the gap in r²SCAN can be too wide as well as too narrow."], "caution": "Some of these results are doubtful; see the notes after them.", "structure": {"cell": {"a": 8.264, "b": 4.138, "c": 12.399, "beta": 109.48}, "sites": [["Ta", "1a", 0, 0, 0], ["Ta", "1a", 0.2499, 0, 0.4986], ["Ta", "1a", 0.5015, 0, 0.0013], ["Ta", "1b", 0.1244, 0.5, 0.7484], ["V", "1a", 0.7506, 0, 0.5003], ["V", "1b", 0.3761, 0.5, 0.2515], ["V", "1b", 0.6264, 0.5, 0.7505], ["V", "1b", 0.8757, 0.5, 0.25], ["Co", "1a", 0.0584, 0, 0.6222], ["Co", "1a", 0.3155, 0, 0.1282], ["Co", "1a", 0.565, 0, 0.6241], ["Co", "1a", 0.8138, 0, 0.1286], ["Co", "1b", 0.1881, 0.5, 0.3726], ["Co", "1b", 0.4403, 0.5, 0.8738], ["Co", "1b", 0.6861, 0.5, 0.3746], ["Co", "1b", 0.9342, 0.5, 0.8737], ["Sn", "1a", 0.1256, 0, 0.2498], ["Sn", "1a", 0.3798, 0, 0.7487], ["Sn", "1a", 0.6273, 0, 0.2542], ["Sn", "1a", 0.8697, 0, 0.7475], ["Sn", "1b", 0.2518, 0.5, 0.0027], ["Sn", "1b", 0.5053, 0.5, 0.5003], ["Sn", "1b", 0.7513, 0.5, 0.002], ["Sn", "1b", 0.9936, 0.5, 0.4955]], "relaxed_in": "r²SCAN", "starting_structure": "a calculated one from the Open Quantum Materials Database"}, "values": {"sites": {"Ta1": {"Vzz_1e21_V_per_m2": -1.64, "asymmetry": 0.81, "isotope": "181Ta", "quadrupole_coupling_size_MHz": 125, "highest_NQR_line_MHz": 25.0}, "Ta2": {"Vzz_1e21_V_per_m2": -2.1, "asymmetry": 0.61, "isotope": "181Ta", "quadrupole_coupling_size_MHz": 161, "highest_NQR_line_MHz": 33.1}, "Ta3": {"Vzz_1e21_V_per_m2": -0.92, "asymmetry": 0.41, "isotope": "181Ta", "quadrupole_coupling_size_MHz": 70.3, "highest_NQR_line_MHz": 14.8}, "Ta4": {"Vzz_1e21_V_per_m2": 1.39, "asymmetry": 0.86, "isotope": "181Ta", "quadrupole_coupling_size_MHz": 107, "highest_NQR_line_MHz": 21.1}, "V1": {"Vzz_1e21_V_per_m2": 0.29, "asymmetry": 1.0, "isotope": "51V", "quadrupole_coupling_size_MHz": 0.362, "highest_NQR_line_MHz": 0.069}, "V2": {"Vzz_1e21_V_per_m2": 0.4, "asymmetry": 0.71, "Vzz_axis": "at 57° to its shortest bond (to Co)", "isotope": "51V", "quadrupole_coupling_size_MHz": 0.501, "highest_NQR_line_MHz": 0.102}, "V3": {"Vzz_1e21_V_per_m2": 0.42, "asymmetry": 0.77, "Vzz_axis": "at 50° to its shortest bond (to Co)", "isotope": "51V", "quadrupole_coupling_size_MHz": 0.526, "highest_NQR_line_MHz": 0.106}, "V4": {"Vzz_1e21_V_per_m2": -0.176, "asymmetry": 0.99, "isotope": "51V", "quadrupole_coupling_size_MHz": 0.222, "highest_NQR_line_MHz": 0.043}, "Co1": {"Vzz_1e21_V_per_m2": 1.88, "asymmetry": 0.05, "isotope": "59Co", "quadrupole_coupling_size_MHz": 19.0, "highest_NQR_line_MHz": 4.08}, "Co2": {"Vzz_1e21_V_per_m2": -1.89, "asymmetry": 0.8, "isotope": "59Co", "quadrupole_coupling_size_MHz": 19.2, "highest_NQR_line_MHz": 3.83}, "Co3": {"Vzz_1e21_V_per_m2": -1.69, "asymmetry": 0.06, "isotope": "59Co", "quadrupole_coupling_size_MHz": 17.2, "highest_NQR_line_MHz": 3.68}, "Co4": {"Vzz_1e21_V_per_m2": -1.94, "asymmetry": 0.91, "isotope": "59Co", "quadrupole_coupling_size_MHz": 19.7, "highest_NQR_line_MHz": 3.85}, "Co5": {"Vzz_1e21_V_per_m2": -1.83, "asymmetry": 0.97, "isotope": "59Co", "quadrupole_coupling_size_MHz": 18.6, "highest_NQR_line_MHz": 3.58}, "Co6": {"Vzz_1e21_V_per_m2": 1.9, "asymmetry": 0.06, "isotope": "59Co", "quadrupole_coupling_size_MHz": 19.3, "highest_NQR_line_MHz": 4.14}, "Co7": {"Vzz_1e21_V_per_m2": 0.095, "asymmetry": 0.09, "isotope": "59Co", "quadrupole_coupling_size_MHz": 0.963, "highest_NQR_line_MHz": 0.206}, "Co8": {"Vzz_1e21_V_per_m2": 1.93, "asymmetry": 0.05, "isotope": "59Co", "quadrupole_coupling_size_MHz": 19.6, "highest_NQR_line_MHz": 4.19}, "Sn1": {"Vzz_1e21_V_per_m2": -3.49, "asymmetry": 0.13}, "Sn2": {"Vzz_1e21_V_per_m2": 2.33, "asymmetry": 0.85}, "Sn3": {"Vzz_1e21_V_per_m2": -1.68, "asymmetry": 0.6}, "Sn4": {"Vzz_1e21_V_per_m2": -1.55, "asymmetry": 0.18}, "Sn5": {"Vzz_1e21_V_per_m2": -2.26, "asymmetry": 0.87}, "Sn6": {"Vzz_1e21_V_per_m2": 2.27, "asymmetry": 0.04}, "Sn7": {"Vzz_1e21_V_per_m2": 3.03, "asymmetry": 0.37}, "Sn8": {"Vzz_1e21_V_per_m2": -1.44, "asymmetry": 0.48}}}, "ground_state": {"method": "r²SCAN", "program": "dft", "energy_above_hull_meV_per_atom": 15, "magnetic_order": "none"}, "notes_on_the_results": {"notes": ["By Löwdin's projections, V1's d orbitals hold 3.89 electrons, and dxy + dx²−y² − (dxz + dyz)/2 − dz² is +0.02, with z along the axis of Vzz; V2's d orbitals hold 3.88 electrons, and dxy + dx²−y² − (dxz + dyz)/2 − dz² is +0.02, with z along the axis of Vzz; V3's d orbitals hold 3.89 electrons, and dxy + dx²−y² − (dxz + dyz)/2 − dz² is +0.02, with z along the axis of Vzz. These counts move charge from anions to cations, so they compare only between sites with like neighbours, and to about 0.03 electron. A positive imbalance makes Vzz more positive, but uneven p orbitals, which aren't counted, often outweigh it.", "Where the asymmetry is near 1, Vzz's sign and axis say little."]}, "run_times": {"this_property": ["r²SCAN single point with electric field gradients (24 atoms, 120 k-points): 69 s on 16 vCPUs (AMD EPYC).", "r²SCAN single point (24 atoms, 120 k-points): 81 s on 16 vCPUs (AMD EPYC).", "Together these used 40 vCPU-minutes."]}}